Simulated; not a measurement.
{"formula": "Y2FeIn3", "space_group": "P6_3/mmc", "property": "Bader charges", "method": {"name": "r²SCAN, with Bader's analysis of the density", "program": "our DFT code", "known_error": "In our tests on over 100 crystals, our DFT code's and VASP's mean charges of an element differed by 0.01 e in the median, and by about 0.3 e at most, in perchlorates, where our DFT code's match a calculation with all the electrons."}, "notes": ["A Bader charge is not an oxidation state: in a salt it's usually smaller, and in an alloy it also counts how the atoms share the space.", "Our own script averages the atoms' charges, and gives any maximum of the density on a bond between two like atoms of a non-metal or metalloid to those atoms.", "Electrons between the atoms, as in an electride, count as an atom's unless the density has a maximum there.", "The remaining notes are on the crystal's structure and ground state.", "r²SCAN puts the magnetic metals Cr, Fe and Co too low in energy beside many of their compounds, so one that has been made can seem unstable, most of all where that element is among its competing phases.", "r²SCAN can give a metal moments that are too large, or that the real one lacks, and can choose the wrong order."], "caution": "The crystal's structure or ground state is in some doubt; see the notes after the results.", "values": {"mean_charges_e": {"Y": 1.45, "Fe": -0.32, "In": -0.86}, "mean_basin_volumes_Å3": {"Y": 18.4, "Fe": 19.6, "In": 27.3}}, "structure": {"cell": {"a": 5.933, "c": 9.068}, "sites": [["Y", "4f", "1/3", "2/3", 0.0584], ["Fe", "2a", 0, 0, 0], ["In", "6h", 0.8335, 0.667, 0.25]], "relaxed_in": "r²SCAN", "starting_structure": "a guess, made by putting other elements into a known structure and scaling its cell"}, "ground_state": {"method": "r²SCAN", "program": "our DFT code", "energy_above_hull_meV_per_atom": 163, "magnetic_order": "antiferromagnetic"}, "notes_on_the_results": {"notes": ["The remaining notes are on the crystal's structure and ground state.", "A non-collinear magnetic order, of which none was calculated, is likely to be lower."]}, "run_times": {"this_property": ["Our DFT code, r²SCAN single point with Bader charges (24 atoms, 168 k-points, spin-polarised): 2.8 min on 16 vCPUs (Intel Xeon)."]}}